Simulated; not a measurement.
{"formula": "VCoRuAl", "space_group": "F-43m", "property": "Mössbauer parameters", "of": {"nucleus": "99Ru"}, "method": {"name": "r²SCAN", "program": "dft", "known_error": "In our tests its isomer shifts missed 11 measured ones by 0.06 mm/s on average, of a range of 1.9."}, "notes": ["The parameters are for atoms at rest. Velocities are for the γ ray of 89.4 keV. The coupling is eQVzz, for the excited level's tabulated quadrupole moment Q of +231 mb (Stone, IAEA, INDC(NDS)-0833, 2021).", "The hyperfine field rests on the calculated magnetic order, leaves out its orbital and dipolar parts, which can be as large, and isn't given as a value. In our tests on two oxides, with parallel spins, it was 0.9 and 2.9 times the measured one.", "The isomer shift is against Ru metal, from the density at the nucleus by a straight line that is fitted to the measured shifts of 11 sites. Four of those are complex ions, which we calculated in salts of our own choice. We haven't compared this nucleus's calculated couplings with measured ones.", "The gradients are those of the magnetic state, whose order, uneven filling of the orbitals or slight distortion can give a site a gradient or an asymmetry that the structure's symmetry forbids.", "The remaining notes are on the crystal's structure and ground state.", "r²SCAN puts the magnetic metals Cr, Fe and Co too low in energy beside many of their compounds, so one that has been made can seem unstable, most of all where that element is among its competing phases.", "r²SCAN can give a metal moments that are too large, or that the real one lacks, and can choose the wrong order."], "values": {"sites": {"Ru": {"isomer_shift_mm_per_s": -0.01, "quadrupole_coupling_mm_per_s": -0.03, "Vzz_1e21_V_per_m2": -0.43, "asymmetry": 0, "Vzz_axis": "along ⟨100⟩", "contact_hyperfine_field_T": null}}}, "structure": {"cell": {"a": 5.861}, "sites": [["V", "4a", 0, 0, 0], ["Co", "4c", 0.25, 0.25, 0.25], ["Ru", "4d", 0.75, 0.75, 0.75], ["Al", "4b", 0.5, 0.5, 0.5]], "relaxed_in": "r²SCAN", "starting_structure": "a calculated one from the Open Quantum Materials Database"}, "ground_state": {"method": "r²SCAN", "program": "dft", "energy_above_hull_meV_per_atom": 53, "magnetic_order": "antiferromagnetic"}, "notes_on_the_results": {"notes": ["At Ru the calculation gives a contact hyperfine field of size 1.1 T.", "By Löwdin's projections, Ru's d orbitals hold 7.53 electrons, and dxy + dx²−y² − (dxz + dyz)/2 − dz² is 0.00, with z along the axis of Vzz. These counts move charge from anions to cations, so they compare only between sites with like neighbours, and to about 0.03 electron. A positive imbalance makes Vzz more positive, but uneven p orbitals, which aren't counted, often outweigh it.", "The structure's symmetry would allow no gradient at Ru, but the magnetic order, or a distortion too slight to be shown, breaks that symmetry."]}, "run_times": {"this_property": ["r²SCAN single point with electric field gradients, 2 runs (8 atoms, spin-polarised): 50 s (1,792 k-points) and 1.9 min (3,920 k-points) on 16 vCPUs (AMD EPYC).", "r²SCAN single point (8 atoms, 864 k-points, spin-polarised): 2.3 min on 4 vCPUs (AMD EPYC).", "Together these used 52 vCPU-minutes."]}}